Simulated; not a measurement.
{"formula": "Sc13Al2", "space_group": "P-1", "property": "Bader charges", "method": {"name": "r²SCAN, with Bader's analysis of the density", "program": "our DFT code", "known_error": "In our tests on over 100 crystals, our DFT code's and VASP's mean charges of an element differed by 0.01 e in the median, and by about 0.3 e at most, in perchlorates, where our DFT code's match a calculation with all the electrons."}, "notes": ["Sites are numbered by element in the order of the structure's list, and are given only where an element's atoms differ by 0.05 e or more.", "A Bader charge is not an oxidation state: in a salt it's usually smaller, and in an alloy it also counts how the atoms share the space.", "Our own script averages the atoms' charges, and gives any maximum of the density on a bond between two like atoms of a non-metal or metalloid to those atoms.", "Electrons between the atoms, as in an electride, count as an atom's unless the density has a maximum there."], "caution": "The crystal's structure or ground state is in some doubt; see the notes after the results.", "values": {"mean_charges_e": {"Sc": 0.49, "Al": -2.67}, "charges_of_unlike_sites_e": {"Sc1": 0.61, "Sc2": 0.89, "Sc3": 0.75, "Sc4": 0.28, "Sc5": 0.31, "Sc6": 0.07, "Sc7": 0.57}, "mean_basin_volumes_Å3": {"Sc": 20.7, "Al": 39.3}, "electrons_outside_the_atoms_per_formula_unit": 1.02}, "structure": {"cell": {"a": 6.118, "b": 7.866, "c": 8.382, "alpha": 63.87, "beta": 89.07, "gamma": 79.88}, "sites": [["Sc", "1a", 0, 0, 0], ["Sc", "2i", 0.0423, 0.5018, 0.7086], ["Sc", "2i", 0.24, 0.0014, 0.5743], ["Sc", "2i", 0.252, 0.206, 0.1569], ["Sc", "2i", 0.2783, 0.6493, 0.9673], ["Sc", "2i", 0.4358, 0.168, 0.8178], ["Sc", "2i", 0.4665, 0.4001, 0.3813], ["Al", "2i", 0.1579, 0.7777, 0.3594]], "relaxed_in": "r²SCAN", "starting_structure": "a calculated one from the Alexandria database"}, "ground_state": {"method": "r²SCAN", "program": "our DFT code", "energy_above_hull_meV_per_atom": 117, "magnetic_order": "ferrimagnetic", "kind_of_order_is_decided_in_this_method": false}, "notes_on_the_results": {"notes": ["The density has maxima away from the nuclei, whose 1.02 electrons per formula unit belong to no atom.", "The basins leave out 2% of the cell, where the density is under 0.001 electrons per bohr³ or belongs to no atom.", "The remaining notes are on the crystal's structure and ground state.", "The magnetic order is undecided, since the lowest states are too close to rank with confidence. DFT often gives a metal weak moments that the real one lacks, so this one's may not be real."]}, "run_times": {"this_property": ["Our DFT code, r²SCAN single point with Bader charges (15 atoms, 288 k-points, spin-polarised): 4.7 min on 16 vCPUs (Intel Xeon)."]}}